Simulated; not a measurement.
{"formula": "YSiF7", "space_group": "P2_1", "property": "refractive index and optical absorption", "method": {"name": "r²SCAN by independent particles, moved to HSE06's gap, without excitons, local fields, phonons or spin–orbit coupling", "program": "dft", "known_error": "In our tests on 54 crystals with direct gaps over 1.2 eV, it missed the refractive index measured below the gap by 3% on average, while Abbe numbers were about a quarter too high, and absorption near the edge was often only half the measured."}, "notes": ["The onsets rest on HSE06's gap, which is too narrow in such halides, and leave out excitons, which lower a real edge and so take back part of that error. In our tests on five, that gap lay from 1.5 eV under the measured edge of absorption to 0.3 above it.", "The remaining notes are on the crystal's structure and ground state.", "The gap of a halide in r²SCAN is typically 25 to 35% too narrow, by our tests."], "values": {"refractive_index_at_long_wavelengths": 1.43, "electronic_permittivity": 2.04, "refractive_index_at_589_nm": 1.43, "refractive_index_at_589_nm_by_polarisation": {"at 33° from a": 1.43, "along b": 1.43, "at 45° from c": 1.44}, "birefringence_at_long_wavelengths": 0.015, "birefringence_at_589_nm": 0.016, "abbe_number": 120, "onset_of_direct_absorption_at_1_per_μm_eV": 10.28, "onset_above_band_gap_eV": 0.09, "onset_of_direct_absorption_at_10_per_μm_eV": 10.63, "direct_absorption_at_589_nm_per_μm": 0, "efficiency_of_an_ideal_solar_cell_0.5_μm_thick_by_direct_absorption_percent": 0.0}, "structure": {"cell": {"a": 5.729, "b": 5.166, "c": 7.67, "beta": 101.7}, "sites": [["Y", "2a", 0.1661, 0, 0.1878], ["Si", "2a", 0.3053, 0.0175, 0.719], ["F", "2a", 0.0843, 0.7998, 0.7121], ["F", "2a", 0.1048, 0.2628, 0.7015], ["F", "2a", 0.0969, 0.6333, 0.0366], ["F", "2a", 0.265, 0.0053, 0.4958], ["F", "2a", 0.3513, 0.035, 0.9438], ["F", "2a", 0.4849, 0.2812, 0.2627], ["F", "2a", 0.4802, 0.7415, 0.2799]], "relaxed_in": "r²SCAN", "starting_structure": "a guess, made by putting other elements into another crystal's structure, and relaxing or resizing it with learned potentials"}, "ground_state": {"method": "r²SCAN", "program": "dft", "energy_above_hull_meV_per_atom": 10, "magnetic_order": "none"}, "notes_on_the_results": {"notes": ["Every transition is moved up by 1.61 eV, which makes the least direct gap 10.20 eV, as in HSE06. That is also its band gap, to within 0.02 eV.", "The transition across r²SCAN's least direct gap, at Γ, is weak: its Kane energy 2|p|²/m is 0.02 eV, as a mean over polarisations. That is summed over the 2 transitions within about 0.03 eV of the lowest. The first transition at that point whose mean Kane energy is 1 eV or more lies 0.53 eV higher.", "Some polarisation reaches 1 per μm at 10.24 eV, and at 10.33 eV all of them do, a spread of 0.09 eV.", "Up to 17 eV, the mean ε₂, smoothed, has peaks of 2.0 at 12.9 eV, 1.8 at 14.4 eV and 1.4 at 15.5 eV.", "The remaining notes are on the crystal's structure and ground state.", "The crystal lies 10 meV per atom above another structure of this formula, one built by analogy with a form of YPtF₇, in space group P2_1/c."]}, "run_times": {"this_property": ["HSE06 single point with band energies (18 atoms, 24 k-points, bands at 2 k-points): 38 s on 16 vCPUs (Intel Xeon).", "r²SCAN single point with independent-particle optics, 2 runs (18 atoms, 72 k-points): 42 s (1 k-point for the optics, 54 empty bands) and 8.0 min (74 empty bands) on 4 vCPUs (Intel Xeon).", "Together these used 45 vCPU-minutes."]}}